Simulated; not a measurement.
{"formula": "V2O5", "space_group": "Pmmn", "property": "point defect", "of": {"defect": "S on O's site", "site": ["O", "4e", 0.25, 0.1032, 0.4852]}, "method": {"name": "HSE06 supercell at one k-point, with the atoms held where r²SCAN+rVV10 left them after a search in PBEsol, and corrected for its size", "program": "VASP 6.6.1, with our DFT code for the band gap and the permittivities, and pydefect 0.10.1 for the correction", "known_error": "This sort of defect wasn't checked systematically, but donors' levels deeper than 0.1 eV were 0.3 eV from measured ones on average, and anion vacancies' 0.5 eV."}, "notes": ["Charges from +4 to −2 were calculated, in a supercell of 112 atoms whose images lie 11.0 Å apart. There, at one mean-value k-point, away from Γ, VASP relaxed 26 defect structures with PBEsol, and then, with r²SCAN+rVV10, the best at each charge that the defect held. A relaxation stops, often at its first step in the second functional, once it is predicted to gain under 4 meV more in the first or 8 meV in the second, and that gain is counted. One that runs out of steps may have up to 50 meV left. The size correction (after Kumagai and Oba) uses a static permittivity of 5 to 27 by axis. Of three sites it is on the one that is lowest at a charge of 0, by 0.49 and 0.70 eV in PBEsol. Its other charges were started only there, and on another site its levels may differ.", "VASP then ran HSE06 on six of the defect's structures and on the perfect cell, with the atoms held. Those are the states that were stable in r²SCAN or might become so, and the hybrid hasn't tested any other charge. The valence-band top is the perfect cell's highest level, moved by r²SCAN's step from its k-point to the true top, and the gap of 3.3 eV is HSE06's by our DFT code.", "No charge more positive than +4 was calculated, though it may reach one, so a level may be missing. An electron that might trap itself beside it wasn't sought. Only the nearest neighbours are listed, so longer bonds may be left out.", "In such a compound of V, HSE06's gap may be too wide as well as too narrow, and the levels' depths err with it.", "The remaining notes are on the crystal's structure and ground state.", "A real form can lie above another if it is made at high pressure or temperature. DFT can also misrank two forms, as r²SCAN puts rutile above anatase, and hcp Co above bcc.", "In our tests on thirteen oxides of pentavalent V, the gap in r²SCAN was from 13% narrower than the measured one to 30% wider, and more often wider."], "caution": "Some of these results are doubtful; see the notes after them.", "structure": {"origin_choice": 2, "cell": {"a": 3.535, "b": 11.563, "c": 4.222}, "sites": [["V", "4e", 0.25, 0.1018, 0.1119], ["O", "2a", 0.25, 0.25, 0.0065], ["O", "4e", 0.25, 0.1032, 0.4852], ["O", "4e", 0.25, 0.5687, 0.9962]], "relaxed_in": "r²SCAN+rVV10", "starting_structure": "a measured one from the Crystallography Open Database"}, "values": {"host_band_gap_eV": 3.26, "stable_charges": [4, 3, 0], "further_charges_may_be_stable": true, "transition_levels": [{"charges": "+4/+3", "above_valence_band_eV": 1.43, "below_conduction_band_eV": 1.83}, {"charges": "+3/0", "above_valence_band_eV": 2.41, "below_conduction_band_eV": 0.85}]}, "ground_state": {"method": "r²SCAN+rVV10", "program": "our DFT code", "energy_above_hull_meV_per_atom": 13, "magnetic_order": "none"}, "notes_on_the_results": {"notes": ["As the Fermi level rises through the gap, the defect's charge goes from +4 to +3, then 0. (+4/+3) lies 1.43 eV above the valence-band top and 1.83 eV below the conduction-band bottom. (+3/0) lies 2.41 eV above the valence-band top and 0.85 eV below the conduction-band bottom. It takes more than one electron at once (negative U), and there the charge +2 lies 0.35 eV higher and +1 lies 0.72 eV higher. No negative state was found to be stable in the gap.", "Counting from the valence-band top, the study from r²SCAN+rVV10's energies, in the same gap, has (+4/+3) at 1.77 eV; (+3/0) at 2.14 eV.", "At a charge of 0, it has 1 V at 2.00 Å, where O had 1 V at 1.58 Å, and lies 0.3 Å off the site. At a charge of +3, with one unpaired electron and 81% of the atoms' spin on one V, it has 2 O at 1.65 Å, where O had 1 V at 1.58 Å (of which 1 V is now 2.48 Å away), and lies 1.3 Å off the site, and one V atom has moved 1.2 Å away from the defect's site. At a charge of +4, it has 2 O at 1.66 Å, where O had 1 V at 1.58 Å (of which 1 V is now 2.45 Å away), and lies 1.3 Å off the site, and one V atom has moved 1.1 Å away from the defect's site.", "At a charge of +4, HSE06 leaves a force of 2.3 eV/Å, net of any in the perfect cell, on an atom, so that state might gain up to some tenths of an eV by relaxing.", "The remaining notes are on the crystal's structure and ground state.", "The crystal's relaxation began in space group Pmn2_1 with 14 atoms in the primitive cell, and ended within 0.03 Å of the higher symmetry of space group Pmmn.", "The crystal lies 13 meV per atom above another structure of this formula, one from our own calculations in space group P4/n."]}, "run_times": {"this_property": ["Our DFT code, r²SCAN single point, 2 runs (14 atoms): 6 s (48 k-points) and 9 s (224 k-points) on 4 vCPUs (AMD EPYC).", "Our DFT code, r²SCAN single point with band energies (14 atoms, 48 k-points, bands at 97 k-points): 7 s on 16 vCPUs (AMD EPYC).", "Our DFT code, r²SCAN single point with band energies, 3 runs (14 atoms): from 8 s (48 k-points, bands at 31 k-points) to 9 s (120 k-points, bands at 4 k-points) on 4 vCPUs (AMD EPYC), summing to 25 s.", "Our DFT code, HSE06 single point with band energies (14 atoms, 64 k-points, bands at 3 k-points): 49 s on 16 vCPUs (AMD EPYC).", "Our DFT code, r²SCAN DFPT Γ-point phonons, permittivity and Born charges with their ground state (14 atoms, 100 k-points, further k-points of its own for the field's response): 31 s on 16 vCPUs (AMD EPYC).", "pydefect, finite-size charge corrections, 35 runs: 2 to 11 s each on 4 vCPUs, summing to 1.9 min.", "Its runs, timed or not, include those on the perfect crystal, and the semilocal search for the defect's structures."]}}